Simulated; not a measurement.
{"formula": "La4SiAs2", "space_group": "I-42d", "property": "surface energy and work function", "of": {"face": "(1 0 1)", "terminations": ["half a plane of As, with LaAs at 0.78 Å beneath it as cut", "half a plane of As, with LaAs at 0.78 Å beneath it as cut"]}, "method": {"name": "r²SCAN+rVV10 on a slab", "program": "dft", "known_error": "In our r²SCAN tests, work functions were 0.2 eV too low on average and up to 0.7 (37 faces of 16 crystals), and five elements' mean surface energies within 21% of measurement; compounds' are untested."}, "notes": ["The surface stress is rough: in our test on one face of a metal, it went from 0.8 to 1.9 N/m with the mesh and the thickness.", "The cut leaves half of one plane on each side, and a face that ends in a whole plane can have very different values.", "The cut breaks 16.6 La–As (3.03 to 3.36 Å), 10.0 La–La (3.56 to 3.99 Å) and 3.3 La–Si (3.34 Å) bonds per nm², for the two new faces together.", "The slab's two sides end in the same planes, but their atoms may lie differently, so its energy and stress are their means, and any pair of numbers has one for each.", "The slab is bare and stoichiometric. A learned potential (PET-OMat) chose its cut and starting positions, from which r²SCAN+rVV10 relaxed it, with its middle held. A reconstruction may have been missed, and no other thickness was tried."], "structure": {"cell": {"a": 9.215, "c": 9.225}, "sites": [["La", "16e", 0.0662, 0.1828, 0.3056], ["Si", "4a", 0, 0, 0], ["As", "8d", 0.3753, 0.25, 0.125]], "relaxed_in": "r²SCAN+rVV10", "starting_structure": "a guess, made by putting other elements into another crystal's structure, and relaxing or resizing it with learned potentials", "slab": {"atoms": 56, "thickness_A": 13.0, "surface_cell": {"a": 7.98, "b": 15.28, "gamma": 80.0}}}, "values": {"mean_surface_energy_J_per_m2": 1.1, "work_function_eV": [3.13, 3.13], "mean_tensile_surface_stress_averaged_over_directions_N_per_m": 0.2, "outer_atoms_move_out_from_slab_middle_A": [{"As": -0.31}, {"As": -0.3}]}, "ground_state": {"method": "r²SCAN+rVV10", "program": "dft", "energy_above_hull_meV_per_atom": 13, "magnetic_order": "none"}, "notes_on_the_results": {"notes": ["Another cut of this face gives 1.1 J/m², as the mean of its two sides."]}, "run_times": {"this_property": ["The learned potential PET-OMat, first guess at the structure, which DFT may not use (14 atoms): 10 s on 4 vCPUs (AMD EPYC).", "The learned potential PET-OMat, screening and relaxations of candidate slabs, 3 runs (at most 112 atoms): from 40 s (1 face) to 4.3 min (12 faces) on 16 vCPUs, summing to 6.0 min.", "r²SCAN+rVV10 relaxation in a fixed cell, 6 runs (cell with vacuum): from 59 s (28 atoms, 25 k-points, 6 steps) to 8.8 min (56 atoms, 15 k-points, 7 steps) on 16 vCPUs, summing to 22 min.", "r²SCAN+rVV10 single point, 11 runs: from 34 s (14 atoms, 490 k-points) to 6.4 min (56 atoms, 28 k-points, cell with vacuum) on 16 vCPUs, summing to 29 min.", "Together these used 15 vCPU-hours.", "These runs were for 6 cuts of its faces together."]}}